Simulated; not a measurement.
{"formula": "Ta2V4Si3C3", "space_group": "C2/c", "property": "relaxed structure and formation energy", "method": {"name": "r²SCAN", "program": "dft", "known_error": "On alloys and other crystals with few anions or none in our tests, it missed measured formation enthalpies by 0.05 eV per atom and volumes by 1.5% on average. Its competing phases and elements may have used any of our builds. Put on one zero, their energies agreed within 0.13 meV per atom in nine of ten, but about one magnetic run in fifty ended in another state."}, "notes": ["A learned potential took the relaxation's first steps, and DFT finished it. No distortion of lower symmetry was looked for, except any that an order of spins or orbitals brings, so the crystal may be unstable against one.", "The values with spin–orbit coupling rest on a further run, with no atom moved. All the others leave it out.", "The hull is built from a list of measured and predicted phases of these elements, in the same method. Most of those were relaxed by a learned potential and then loosely by DFT, which in a few left the potential's cell as it was.", "In our tests the cohesive energies of 22 transition metals missed by 0.4 eV per atom on average, and a compound carries its elements' errors in proportion.", "The states at the Fermi level are averaged over about 0.1 eV.", "A label such as V1 counts that element's sites, in the structure's order.", "The formation energy is relative to bcc Ta, bcc V, diamond Si and graphite.", "Our list of phases has no other structure of this formula, so none was compared."], "values": {"formation_energy_eV_per_atom": -0.584, "energy_above_hull_meV_per_atom": 63, "cohesive_energy_eV_per_atom": 6.54, "band_gap_eV": 0.0, "states_at_fermi_level_per_eV_per_atom": 0.54, "unenhanced_sommerfeld_coefficient_mJ_per_K2_per_mol_of_atoms": 1.27, "density_g_per_cm3": 7.96, "volume_Å3_per_atom": 11.93, "magnetic_order": "none", "formation_energy_with_spin_orbit_eV_per_atom": -0.582, "band_gap_with_spin_orbit_eV": 0.0, "states_at_fermi_level_with_spin_orbit_per_eV_per_atom": 0.54, "dimensions_of_bonding": 3, "is_polar": false, "nearest_neighbours_Å": {"V–C": 2.03, "Ta–C": 2.17, "V–Si": 2.54}, "neighbours": {"Ta": "3 C at 2.17 Å, 3 Si (1 at 2.67 and 2 at 2.68 Å), 8 V (2 at 2.93, 2 at 3.00 and 4 at 3.02 Å) and 1 Ta at 3.11 Å", "V1 and V2": "3 C at 2.03 to 2.04 Å, 3 Si at 2.54 to 2.56 Å, 5 V at 2.76 to 3.02 Å and 4 Ta at 2.93 to 3.02 Å", "Si1 and Si2": "4 V at 2.54 to 2.56 Å, 2 Ta at 2.67 to 2.68 Å and 4 Si at 2.79 Å", "C1 and C2": "4 V at 2.03 to 2.04 Å and 2 Ta at 2.17 Å [CV₄Ta₂ octahedron, angles 85 to 95°]"}, "lowest_mixture_of_other_formulas": [{"formula": "Ta3V2Si3C", "space_group": "P6_3/mcm", "share_of_atoms": 0.5, "formation_energy_eV_per_atom": -0.7, "structure_is_from": "our own calculations"}, {"formula": "V6C5", "space_group": "P3_112", "share_of_atoms": 0.306, "formation_energy_eV_per_atom": -0.662, "structure_is_from": "the Materials Project"}, {"formula": "SiC", "space_group": "P6_3mc", "share_of_atoms": 0.1, "formation_energy_eV_per_atom": -0.3, "structure_is_from": "the Materials Project"}, {"formula": "V10Si6C", "space_group": "P-31m", "share_of_atoms": 0.094, "formation_energy_eV_per_atom": -0.683, "structure_is_by_analogy": true}], "energy_above_that_mixture_meV_per_atom": 63}, "structure": {"cell": {"a": 9.016, "b": 5.211, "c": 12.553, "beta": 103.89}, "sites": [["Ta", "8f", 0.0474, 0.0827, 0.8939], ["V", "8f", 0.1125, 0.415, 0.0878], ["V", "8f", 0.2216, 0.4175, 0.4123], ["Si", "4e", 0, 0.5284, 0.25], ["Si", "8f", 0.1938, 0.1102, 0.2496], ["C", "4c", 0.25, 0.25, 0], ["C", "8f", 0.0838, 0.2515, 0.5]], "relaxed_in": "r²SCAN", "before_relaxation": {"source": "a calculated one from the Open Quantum Materials Database", "space_group": "C2/c", "cell": {"a": 9.051, "b": 5.227, "c": 12.627, "beta": 103.86}, "sites": [["Ta", "8f", 0.048, 0.083, 0.8949], ["V", "8f", 0.1125, 0.4155, 0.0874], ["V", "8f", 0.2214, 0.4173, 0.4126], ["Si", "4e", 0, 0.5286, 0.25], ["Si", "8f", 0.1936, 0.1099, 0.2496], ["C", "4c", 0.25, 0.25, 0], ["C", "8f", 0.0838, 0.2513, 0.5]]}}, "notes_on_the_results": {"notes": ["Through its 3 C, Ta shares edges with 1 Ta and 2 V, and corners with 1 Ta (Ta–C–Ta 180°) and 8 V. Through its 3 C, each V shares edges with 1 Ta and 2 V, and corners with 4 Ta and 5 V (V–C–V 95 to 180°). That count leaves out Si.", "No lower state came from starting with parallel or opposed spins."]}, "run_times": {"relaxation_and_ground_state": ["The learned potential PET-OMat, first guess at the structure, which DFT may not use (24 atoms): 14 s on 4 vCPUs (AMD EPYC).", "r²SCAN single point (24 atoms, 36 k-points, spin-polarised): 62 s on 4 vCPUs (Intel Xeon).", "r²SCAN single point, 13 runs: from 7 s (24 atoms, 120 k-points, light settings) to 34 s (24 atoms, 120 k-points, spin-polarised, light settings) on 16 vCPUs, summing to 4.3 min.", "r²SCAN relaxation, 2 runs (24 atoms): 20 s (144 k-points, 6 steps) and 67 s (300 k-points, 4 steps) on 16 vCPUs.", "r²SCAN single point with band energies (24 atoms, 160 k-points, bands at 201 k-points): 22 s on 16 vCPUs (AMD EPYC).", "r²SCAN single point with density of states (24 atoms, 72 k-points, 576-point k-mesh for the density of states): 18 s on 16 vCPUs (AMD EPYC).", "r²SCAN+SOC single point with density of states (24 atoms, 72 k-points, 576-point k-mesh for the density of states): 54 s on 16 vCPUs (AMD EPYC).", "Together these used 2.0 vCPU-hours."]}}